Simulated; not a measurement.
{"film": "NiSi", "face": "NiSi(111)", "precursor": "Ni(PF3)4", "co_reactants": ["SiH3Cl"], "about": "A calculated cycle of thermal atomic layer deposition (ALD), in growth on one face of the film itself, so it says nothing of nucleation on another material. Its values are calculated, and use a measurement only where they say so. The precursor and the process may never have been tried, and volatility wasn't calculated. * marks an adsorbed species, (g) a gas and (s) a solid. Formulas show which atoms are joined, and no multiple bonds.", "caveat": "In rev-vdW-DF2's tests of this slab with Cl, CO and an adatom, a finer k-mesh than the energies' moved an energy of adsorption by up to 0.01 eV (0.8%), a wider cell (where the site was the same) by 0.009 eV (0.7%), and more held layers by 0.03 eV (2.3%), where the percentages are of those energies' mean size.", "series": ["Thermal ALD on NiSi(111) with SiH3Cl, in which the metal's precursor changes", "Thermal ALD on NiSi(111) from Ni(PF3)4, in which the co-reactant changes", "Thermal ALD from Ni(PF3)4 and SiH3Cl, in which the film or its face changes"], "conditions": "Ni(PF3)4 at 10 Pa for 2 s, then SiH3Cl at 100 Pa for 10 s, each followed by 5 s in vacuum.", "method": {"slab": "The slab was cut from the crystal at rev-vdW-DF2's lattice (a = 5.156, b = 3.364, c = 5.600 Å), and is 8.2 Å thick, with its lowest 57% of atoms held and Ni and Si outermost. In rev-vdW-DF2 it had the lowest surface energy, by only 1 to 3%, of 39 endings of 9 low-index faces that aren't polar, each in its smallest cell, at chemical potentials midway between those of the film's equilibria with its two neighbouring solids.", "dft": "Plane-wave PAW DFT in our DFT code. Each adsorbed fragment and each step was calculated alone on a slab about 11 to 14 Å wide. Learned potentials proposed poses and paths, and rev-vdW-DF2 gave the structures and the adsorbates' harmonic vibrations. r²SCAN+rVV10, optB88-vdW and RPBE are single points on those. optB88-vdW is close kin to rev-vdW-DF2, so their agreement shows little. RPBE has no dispersion, and can leave a molecule unbound on those structures, which acts as a false barrier to its landing, so its kinetics means little for bulky precursors.", "network": "The steps were listed by rule: the loss of each ligand, the scissions of small fragments, chosen transfers of H and of ligands, and the ways to volatile products. A step outside that list may be faster. A metal complex or silane that any of our cycles doses is taken only in the pose in which it lands, even where a step makes it on the face. Some have a form that is lower by 0.2 to about 2 eV, so such a step can be far too slow.", "rates": "Harmonic transition-state theory, on the adsorbates' own modes less a saddle's lowest, with those under 50 cm⁻¹ raised to that, and ideal gases with their full entropy. There's no tunnelling, and equivalent paths count once. Diffusion and a molecule's landing in its adsorbed state are assumed to have no barrier. An atom joins or leaves a solid, with no barrier, as a bare adatom. On a flat face a lone one usually lies well above the solid, so the last ligand may leave more easily at a real step or island. A metal atom can also do so with one of the face's O, as at a kink, and in a further run with one halogen. Either can give etching, which may or may not be real. Where DFT's layers of a compound film's own elements, or of Al or Zn, gather into islands, atoms also pass straight between those and the solids, which can speed etching as well as growth, though a step's values are a lone adatom's. Other atoms first have to leave theirs.", "simulation": "Our own mean-field rate equations, with 15 sites a nm² and nothing fitted to measurements, ran from the clean face for up to 100 cycles. Residues can go on building up for thousands, so even a growth that isn't marked as still changing may later fall, or stop. By-products never return, one with a metal, Si or B but no C or H leaves no faster than its vapour pressure in that functional allows (where it isn't also a reactant, and the calculated solids and 100 Pa of O2 can make it up; RPBE's is often many powers of ten above the others', and can give false etching), and the face keeps its structure. In a cycle, residues stay on top and block the face, and a solid that their chemical potentials favour is only noted. The precursor was also run by itself, on the steps that all its cycles on this face share, and once more with its metal's carbides, nitrides, oxides and phosphides free to grow and one atomic layer of the film within reach. Any carbon of its own can also become graphite, with no barrier, in a third such run, and in no other. In those three its own O, and its N except on a nitride, are crowded as its other fragments are. No other solid has a surface of its own, so the model can miss the growth of an oxide that ends a real window. The cycles ended sooner only where they repeated exactly, or were very slow to integrate. Any others are marked as still changing if their deposit varied by over 5% plus 0.005 atoms a nm² in the last 30, unless they swing. A swing's mean can depend on the time steps. The metal and each calculated compound of the film's two elements can grow, with no barrier to nucleation or to mixing, though a bare metal atom reaches a compound only through its pure solid, and one atomic layer of the earlier film can react in each cycle, or in the whole of a reactant's run by itself. Many windows rest on that depth. Si or B that nothing takes up stays adsorbed, so its dose limits itself by assumption. Bare foreign adatoms that are under 1e-20 a site name no solid, unless the face also holds islands of them, or bare carbon chains.", "crowding": "A fragment's binding weakens as in DFT's layers of it, or of one with the same two or more atoms other than H, and steeply beyond the densest, which a small cell can make too sharp for a large ligand. Any other, and NH3, is raised by the layer's spreading pressure times its van der Waals footprint, and if it's volatile by at most its binding. Any attraction in DFT's layers is left out, unless single atoms gather into islands. A gas with a calculated vapour pressure counts as volatile above 1e-4 Pa, a sharp switch that can itself start or stop the growth. Only this cycle's own layers lend their curves, so another cycle on this face may crowd the same fragment differently. A molecule that may lie on top of the layer takes almost no room, so one that evaporates slowly can pile up past a layer. A metal complex's saddle is raised as its reactants are, and any other by the mean of its two sides. There are no hydrogen bonds between unlike species, so NH3 and H2O are hindered too much. In 5678 of our rev-vdW-DF2 calculations of a fragment or a saddle in a layer of another, made after this rule was chosen, the mean rise was 0.52 eV, and 0.80 eV by this rule, whose mean error was 0.50 eV (77% of the rises' mean size). 40% of those layers were of O, CO, Cl or F, and 75% on pure metals. A full layer can jam, since a step's products need their whole size in it, which can give a false lack of growth. Growth can be very sensitive to those sizes: making one residue 7% smaller cut one cycle's a hundredfold, and giving fragments that differ only in H their own sizes, in place of one, moved some onsets by over 200 K, in several functionals alike. The model also assumes that H crowds only H, that bare metal atoms crowd only each other, that a co-reactant's own O, N, halogen, Si, B, Al or Zn species crowd only each other (but for O beside a halide or oxide precursor), and that all the rest crowd each other. In DFT's layers those groups do crowd each other. The assumption stands in for a real layer's defects and for reactions on top of it, so the groups' amounts can add up to more than a real face holds. One further run has a single group."}, "checks_against_measurements": ["This model missed our pass mark against published processes (70% of each outcome right, and temperatures within 50 K, better than guessing their median and 75% in order). So did an earlier version, whose cases guided its changes. It ran at its own doses, on flat faces, and is fitted to no case, but wasn't built blind to any. Growth counted, self-limited or not, at any temperature that the paper tried, unless one foreign solid stayed favoured. The figures are rev-vdW-DF2's. Its new cases are too few for a pass. Of 6 processes that grew the metal, it grew it in 3, but all of those are just old cases with one more dose. In 6 that grew an oxide or a nitride, it grew no metal, but nothing else either. For 7 precursors, its temperatures of decomposition were a mean 219 K from the published ones (42% of the absolute temperature; +162 K with its sign), or 120 K (23%; +40 K) if their carbon can become graphite, against 85 K for guessing their median. Many of the published ones are only upper bounds, and one is disputed. On the old cases, which are no test of the changes, it grew the metal in 19 of the 24 that did (RPBE in 4, and rev-vdW-DF2 in 2 if every adsorbate crowds every other), and wrongly in 3 of the 11 that didn't. It was off by 78 K (16%; +58 K) in 18 lowest reported temperatures of growth, against 47 K for guessing, and by 267 K (50%; +255 K) in 8 of decomposition, or 126 K (24%; +37 K) with graphite, against 86 K. Temperatures outside 50 to 650 °C count as those ends, and without graphite 9 of the 15 precursors didn't decompose below 650 °C. Most of the processes that grew the metal burn the ligands of Ru, Rh or Ir, and none confirms the model's growth from a chloride, or of a silicide or an aluminide.", "Against the tabulated enthalpies of 26 whole reactions of 12 precursors (halides, carbonyls and RuO₄), for each molecule of precursor, the mean absolute error was 1.57 eV (47% of the mean size) in rev-vdW-DF2, 1.59 (47%) in r²SCAN+rVV10, 1.94 (57%) in optB88-vdW and 1.76 (52%) in RPBE. Every one was too far uphill in every method, so the methods' spread doesn't show this error. VASP repeated three of them in all but RPBE, and was a further 0.05 to 0.36 eV uphill (2% to 13% of the error). In rev-vdW-DF2, 93 differences between them of over 0.3 eV (5.1 on average) were 15% off, and 95% had the right sign. So rev-vdW-DF2 missed our pass mark (0.5 eV and 15%). For 3 that burn two precursors' ligands, the mean absolute error was 5.53 eV (8.9% of the mean size) in rev-vdW-DF2, 4.46 (7.1%) in r²SCAN+rVV10, 5.67 (9.1%) in optB88-vdW and 4.88 (7.8%) in RPBE. So rev-vdW-DF2 missed our pass mark (the same).", "Against 15 barriers of small molecules on Ru, Rh, Ir and NiAl, derived from measurements (three are those of functionals that match molecular beams, one of them RPBE), the mean absolute error was 0.41 eV (46% of the mean size) in rev-vdW-DF2, 0.50 (55%) in r²SCAN+rVV10, 0.35 (39%) in optB88-vdW and 0.16 (18%) in RPBE. On average rev-vdW-DF2 put the 7 from the gas 0.56 eV (77%) too low, the 5 splittings on the surface 0.29 eV (31%) too low and the 3 recombinations 0.28 eV (22%) too high. In rev-vdW-DF2, 29 differences between them of over 0.2 eV (0.87 on average) were 58% off, and 86% had the right sign. So rev-vdW-DF2 missed our pass mark (0.2 eV and 25%, with differences under 50% off and 85% right in sign). RPBE met it. Trends between faces are barely tested. No measured case had a halogen, a precursor or a large ligand, or was on Mo or a silicide.", "Against 9 binding energies of H, O and small molecules on Ru, Rh and Ir, derived from measurements, the mean absolute error was 0.33 eV (29% of the mean size) in rev-vdW-DF2, 0.49 (43%) in r²SCAN+rVV10, 0.33 (29%) in optB88-vdW and 0.29 (25%) in RPBE. In rev-vdW-DF2, all of them were too strong. RPBE's error is mostly that of NH₃ and two alkanes, which it binds too weakly or not at all. In rev-vdW-DF2, 7 differences between them of over 0.2 eV (0.61 on average) were 25% off, and 100% had the right sign. So rev-vdW-DF2 missed our pass mark (0.2 eV and 25%, with differences under 50% off and 85% right in sign). Trends between faces are barely tested. No measured case had a halogen, a precursor or a large ligand, or was on Mo or a compound."], "this_network": {"fragments": 55, "steps": {"with a saddle": 61, "with no saddle on their lowest proposed path": 4, "with an estimated top": 2, "dropped, since a fragment of theirs falls apart by itself": 2}, "layers": 11}, "how_steps_are_given": "Each functional's list is the reaction energy and the barrier (electronic, in eV), and log10 of the rate constant per second at 200, 300 and 400 °C. All are for the bare face, and count from reactants that lie apart, so crowding changes them. A rate is the constant times each reactant's coverage, and a landing's is for one site at its dose's pressure. The bonds and the prefactor are rev-vdW-DF2's, and the prefactor goes with the electronic barrier at 300 °C. The lists of fastest steps rank only scissions, chosen transfers and desorption, and not additions or most other reverse steps, which may be faster.", "cycle": {"simulation": "rev-vdW-DF2's at 400 °C", "outcome": "no growth of NiSi", "route": "A closed route for one unit of film, which doesn't run at any useful rate. It's pieced together from the commonest steps in any of that simulation's cycles, with a preference for taking up a co-reactant and for ordinary by-products.", "net": {"reaction": "Ni(PF3)4(g) + 2 SiH3Cl(g) → NiSi(s) + 4 PF3(g) + SiCl2(g) + 3 H2(g)", "electronic energy, and free energy at 200, 300 and 400 °C with each gas at 1 bar, in eV": {"rev-vdW-DF2": [2.01, -1.77, -2.47, -3.17], "r²SCAN+rVV10": [3.16, -0.62, -1.32, -2.02], "optB88-vdW": [2.18, -1.6, -2.3, -3.0], "RPBE": [1.8, -1.98, -2.68, -3.38]}, "agreement": "The functionals agree on the sign at 300 °C, where they differ by up to 1.36 eV, or 62% of its mean size.", "by_other_methods": {"about": "Enthalpy at 298 K, partly from measurement. The gases and the solid's free atoms are in each method, in Gaussians, with rev-vdW-DF2's vibrations. The atoms condense by their elements' measured enthalpies of sublimation (CRC Handbook, 2000), and a compound forms from its elements in rev-vdW-DF2. It has no spin–orbit coupling, whose lowering of a heavy atom would put deposition further downhill. No rate or simulation uses it. Against the tabulated enthalpies of 12 reductions of gaseous halides and oxides by H₂, the mean absolute error was 0.46 eV (20% of the mean size) in ωB97M-V, 0.55 (23%) in ωB97M(2) and 0.35 (15%) in CCSD(T). So ωB97M-V missed our pass mark (0.5 eV and 15%). On the 26 reactions by which the slabs' methods were checked, the mean absolute error was 0.72 eV (21% of the mean size) in ωB97M-V, 0.85 (25%) in ωB97M(2) and 0.32 (9.4%) in CCSD(T). On the 3 that burn ligands, the mean absolute error was 1.68 eV (2.7% of the mean size) in ωB97M-V, 1.68 (2.7%) in ωB97M(2) and 0.32 (2.1%) in CCSD(T) (on the 1 that gave a value). No scored case had Rh or Ir. The double hybrid ωB97M(2) can break down on Ni and Co complexes: it gives 4.0 eV for Ni(CO)4 → Ni + 4 CO, over twice CCSD(T)'s 1.9. No scored case had Co.", "enthalpy_at_25_°C_eV": {"CCSD(T)": 2.04, "ωB97M-V": 1.22, "ωB97M(2)": 3.99}}}, "doses": [{"dose": "Ni(PF3)4", "sum": "Ni(PF3)4(g) + Si* → NiSi(s) + 4 PF3(g)", "steps": [{"step": "Ni(PF3)4(g) → Ni(PF3)4*", "rev-vdW-DF2": [-0.53, 0.0, 3.6, 3.6, 3.4], "r²SCAN+rVV10": [-0.63, 0.0, 3.6, 3.6, 3.5], "optB88-vdW": [-0.73, 0.0, 3.6, 3.6, 3.5], "RPBE": [0.25, 0.25, -3.7, -3.0, -2.5]}, {"step": "Ni(PF3)4* → Ni(PF3)3* + PF3*", "rev-vdW-DF2": [-1.17, 0.93, 1.8, 3.5, 4.6], "r²SCAN+rVV10": [-1.38, 0.93, 1.8, 3.5, 4.7], "optB88-vdW": [-1.05, 0.91, 1.9, 3.6, 4.8], "RPBE": [-0.45, 1.56, -5.0, -2.1, -0.1], "bonds_at_the_saddle": "Ni–P 2.29 Å", "log10_prefactor": 11.6}, {"step": "Ni(PF3)3* → Ni(PF3)2* + PF3*", "rev-vdW-DF2": [-0.6, 0.45, 7.2, 8.1, 8.7], "r²SCAN+rVV10": [-0.86, 0.4, 7.8, 8.6, 9.1], "optB88-vdW": [-0.46, 0.52, 6.5, 7.5, 8.2], "RPBE": [-0.45, 0.71, 4.5, 5.8, 6.7], "bonds_at_the_saddle": "Ni–P 3.79 Å", "log10_prefactor": 12.1}, {"step": "Ni(PF3)2* → Ni(PF3)* + PF3*", "rev-vdW-DF2": [-0.47, 0.39, 8.8, 9.5, 10.0], "r²SCAN+rVV10": [-0.45, 0.61, 6.5, 7.6, 8.4], "optB88-vdW": [-0.41, 0.38, 9.0, 9.7, 10.2], "RPBE": [-0.53, 0.44, 8.3, 9.1, 9.6], "bonds_at_the_saddle": "Ni–P 2.54 Å", "log10_prefactor": 13.0}, {"step": "Ni(PF3)* → Ni* + PF3*", "rev-vdW-DF2": [0.82, 0.94, 2.6, 4.3, 5.6], "r²SCAN+rVV10": [0.88, 1.02, 1.7, 3.6, 4.9], "optB88-vdW": [0.83, 0.95, 2.4, 4.2, 5.4], "RPBE": [0.87, 1.04, 1.5, 3.4, 4.8], "bonds_at_the_saddle": "Ni–P 2.26 Å", "log10_prefactor": 12.6}, {"step": "PF3* → PF3(g)", "times": "4", "rev-vdW-DF2": [0.84, 0.84, 8.5, 9.8, 10.7], "r²SCAN+rVV10": [1.15, 1.15, 5.2, 7.1, 8.4], "optB88-vdW": [0.81, 0.81, 8.8, 10.1, 10.9], "RPBE": [0.3, 0.3, 13.0, 13.1, 13.1], "log10_prefactor": 17.2}, {"step": "Ni* → Ni(s)", "reaction_energy_eV": {"rev-vdW-DF2": 0.51, "r²SCAN+rVV10": 0.51, "optB88-vdW": 0.49, "RPBE": 0.59}}, {"step": "Ni(s) + Si* → NiSi(s)", "reaction_energy_eV": {"rev-vdW-DF2": -0.52, "r²SCAN+rVV10": -0.36, "optB88-vdW": -0.51, "RPBE": -0.45}}]}, {"dose": "SiH3Cl", "sum": "2 SiH3Cl(g) → SiCl2(g) + 3 H2(g) + Si*", "steps": [{"step": "SiH3Cl(g) → SiH3Cl*", "times": "2", "rev-vdW-DF2": [-0.35, 0.0, 5.0, 5.0, 4.9], "r²SCAN+rVV10": [-0.37, 0.0, 5.0, 5.0, 4.9], "optB88-vdW": [-0.41, 0.0, 5.0, 5.0, 4.9], "RPBE": [0.18, 0.18, 0.7, 1.3, 1.7]}, {"step": "SiH3Cl* → SiH2Cl* + H*", "times": "2", "rev-vdW-DF2": [-1.26, 0.17, 9.8, 10.1, 10.3], "r²SCAN+rVV10": [-1.47, 0.14, 10.2, 10.4, 10.6], "optB88-vdW": [-1.24, 0.22, 9.2, 9.6, 9.9], "RPBE": [-1.21, 0.27, 8.8, 9.3, 9.6], "bonds_at_the_saddle": "Si–H 1.50 Å", "log10_prefactor": 11.6}, {"step": "SiH2Cl* → SiHCl* + H*", "times": "2", "rev-vdW-DF2": [-0.5, 0.47, 8.2, 9.0, 9.5], "r²SCAN+rVV10": [-0.61, 0.36, 9.3, 9.9, 10.3], "optB88-vdW": [-0.44, 0.6, 6.7, 7.8, 8.5], "RPBE": [-0.53, 0.51, 7.7, 8.6, 9.2], "bonds_at_the_saddle": "Si–H 2.12 Å", "log10_prefactor": 13.1}, {"step": "SiHCl* → SiCl* + H*", "times": "2", "rev-vdW-DF2": [-0.83, 0.28, 9.7, 10.2, 10.5], "r²SCAN+rVV10": [-1.05, 0.26, 9.9, 10.3, 10.7], "optB88-vdW": [-0.73, 0.32, 9.2, 9.8, 10.2], "RPBE": [-0.76, 0.37, 8.7, 9.4, 9.8], "bonds_at_the_saddle": "Si–H 1.50 Å", "log10_prefactor": 12.6}, {"step": "SiCl* → Cl* + Si*", "rev-vdW-DF2": [-0.37, 0.65, 5.4, 6.6, 7.4], "r²SCAN+rVV10": [-0.43, 0.63, 5.6, 6.8, 7.6], "optB88-vdW": [-0.37, 0.72, 4.6, 5.9, 6.9], "RPBE": [-0.32, 0.76, 4.2, 5.6, 6.6], "bonds_at_the_saddle": "Si–Cl 2.78 Å", "log10_prefactor": 12.3}, {"step": "SiCl* + Cl* → SiCl2*", "rev-vdW-DF2": [0.84, 1.19, -0.3, 1.9, 3.4], "r²SCAN+rVV10": [1.06, 1.4, -2.5, 0.1, 1.9], "optB88-vdW": [0.74, 1.2, -0.4, 1.8, 3.4], "RPBE": [0.78, 1.32, -1.7, 0.7, 2.4], "bonds_at_the_saddle": "Cl–Si 2.42 Å", "log10_prefactor": 12.3}, {"step": "SiCl2* → SiCl2(g)", "rev-vdW-DF2": [2.4, 2.4, -7.6, -3.3, -0.4], "r²SCAN+rVV10": [2.8, 2.8, -11.8, -6.9, -3.4], "optB88-vdW": [2.39, 2.39, -7.5, -3.3, -0.3], "RPBE": [1.79, 1.79, -1.1, 2.0, 4.2], "log10_prefactor": 17.7}, {"step": "2 H* → H2*", "times": "3", "rev-vdW-DF2": [1.15, 1.33, -0.4, 2.0, 3.7], "r²SCAN+rVV10": [1.43, 1.52, -2.3, 0.4, 2.3], "optB88-vdW": [1.15, 1.39, -1.0, 1.5, 3.2], "RPBE": [1.08, 1.35, -0.6, 1.8, 3.5], "bonds_at_the_saddle": "H–H 0.88 Å", "log10_prefactor": 13.7}, {"step": "H2* → H2(g)", "times": "3", "rev-vdW-DF2": [0.07, 0.07, 10.9, 10.9, 10.8], "r²SCAN+rVV10": [0.06, 0.06, 11.0, 11.0, 10.9], "optB88-vdW": [0.08, 0.08, 10.7, 10.7, 10.7], "RPBE": [-0.02, 0.0, 11.8, 11.6, 11.4], "log10_prefactor": 11.5}]}]}, "competing_reactions": {"fastest_steps_of_each_reactant_and_ligand": {"Ni(PF3)4*": [{"step": "Ni(PF3)4* → Ni(PF3)4(g)", "rev-vdW-DF2": [0.53, 0.53, 12.0, 12.8, 13.1], "r²SCAN+rVV10": [0.63, 0.63, 10.9, 11.9, 12.5], "optB88-vdW": [0.73, 0.73, 9.8, 11.0, 11.8], "RPBE": [-0.25, 0.0, 13.0, 13.1, 13.1], "log10_prefactor": 17.4}, {"step": "Ni(PF3)4* → Ni(PF3)3* + PF3*", "values": "as above"}], "SiH3Cl*": [{"step": "SiH3Cl* → SiH3Cl(g)", "rev-vdW-DF2": [0.35, 0.35, 11.6, 12.1, 12.4], "r²SCAN+rVV10": [0.37, 0.37, 11.5, 12.0, 12.3], "optB88-vdW": [0.41, 0.41, 11.0, 11.6, 11.9], "RPBE": [-0.18, 0.0, 13.0, 13.1, 13.1], "log10_prefactor": 15.2}, {"step": "SiH3Cl* → SiH2Cl* + H*", "values": "as above"}, {"step": "SiH3Cl* → SiH3* + Cl*", "rev-vdW-DF2": [-1.33, 6.8, 7.7, 8.3], "r²SCAN+rVV10": [-1.53, 0.44, 7.2, 8.0, 8.6], "optB88-vdW": [-1.3, 0.55, 6.1, 7.1, 7.8], "RPBE": [-1.27, 0.61, 5.5, 6.6, 7.4], "bonds_at_the_saddle": "Si–Cl 2.31 Å", "log10_prefactor": 11.9}], "PF3*": [{"step": "PF3* → PF3(g)", "values": "as above"}, {"step": "PF3* → PF2* + F*", "rev-vdW-DF2": [-1.1, 0.68, 5.7, 6.9, 7.8], "r²SCAN+rVV10": [-1.18, 0.76, 4.9, 6.2, 7.2], "optB88-vdW": [-1.13, 0.7, 5.5, 6.8, 7.7], "RPBE": [-1.11, 0.76, 4.9, 6.3, 7.2], "bonds_at_the_saddle": "P–F 1.96 Å", "log10_prefactor": 12.9}]}, "the_precursor_alone": {"about": "One dose and purge of the precursor on the clean face at 400 °C, in rev-vdW-DF2's simulation.", "gases_given_off_less_taken_up_per_nm2": {}, "left_on_each_nm2": {"Si*": 2.6, "Ni*": 1.2}}, "by_thermodynamics": {"about": "Each reactant's most favourable overall reaction by itself or with the film, whatever its rate, among the calculated solids and this network's gases, by rev-vdW-DF2's free energy at 300 °C.", "Ni(PF3)4": {"reaction": "3 NiSi(s) + Ni(PF3)4(g) → 2/3 Ni5P4(s) + 2/3 NiP2(s) + 3 SiF4(g)", "electronic energy, and free energy at 200, 300 and 400 °C with each gas at 1 bar, in eV": {"rev-vdW-DF2": [-8.94, -10.24, -10.48, -10.72], "r²SCAN+rVV10": [-9.4, -10.7, -10.94, -11.18], "optB88-vdW": [-9.22, -10.51, -10.76, -10.99], "RPBE": [-8.33, -9.62, -9.87, -10.1]}, "agreement": "The functionals agree on the sign at 300 °C, where they differ by up to 1.07 eV, or 10% of its mean size."}, "SiH3Cl": {"reaction": "3/4 NiSi(s) + SiH3Cl(g) → 3/4 NiSi2(s) + 1/4 SiCl4(g) + 3/2 H2(g)", "electronic energy, and free energy at 200, 300 and 400 °C with each gas at 1 bar, in eV": {"rev-vdW-DF2": [-0.2, -0.54, -0.6, -0.66], "r²SCAN+rVV10": [-0.25, -0.59, -0.65, -0.71], "optB88-vdW": [-0.09, -0.43, -0.49, -0.55], "RPBE": [-0.02, -0.36, -0.42]}}}, "decomposition_in_the_gas": {"method": "Single points in Gaussian bases in our DFT code, on PBE0-D3(BJ) structures, for the single steps that a search with the learned potential OrbMol-v2 found likeliest. Saddles have transition-state theory's rates, and bonds that break without one a ceiling, from rejoining at every collision. The rates are for 10 Pa of the vapour in 100 Pa of N2, and are forward ones alone, so less is lost where the products rejoin. Surfaces, chains and routes of several steps aren't counted, and can be far faster. Against 5 measured rates of silanes' and aluminium alkyls' eliminations at high pressure, the rates were off by a mean factor of 18.1 in ωB97M-V, 19.8 in PBE0-D3(BJ) and 86.0 in r²SCAN-D4. As free-energy barriers, in ωB97M-V, 8 differences between them of over 0.2 eV (0.68 on average) were 29% off, and 100% had the right sign. So ωB97M-V missed our pass mark (tenfold, with differences under 50% off and 85% right in sign). No transition metal's rate was checked, nor the slowing at low pressure. These rates aren't in the simulation.", "Ni(PF3)4": {"fastest_at_400_°C": "Ni(PF3)4 → Ni(PF3)3 + PF3", "log10 of a ceiling on the calculated channels' forward rate per second at 200, 300 and 400 °C": {"ωB97M-V": [4.4, 6.3, 6.7], "PBE0-D3(BJ)": [3.4, 6.0, 6.6], "r²SCAN-D4": [0.8, 4.1, 6.1], "ωB97M(2)": [-0.8, 2.8, 5.3], "CCSD(T)": [2.4, 5.4, 6.5]}}, "SiH3Cl": {"fastest_at_400_°C": "SiH3Cl → SiHCl + H2", "log10 of the calculated channels' forward rate per second at 200, 300 and 400 °C": {"ωB97M-V": [-16.1, -11.2, -7.7], "PBE0-D3(BJ)": [-14.9, -10.2, -6.9], "r²SCAN-D4": [-14.4, -9.8, -6.6], "ωB97M(2)": [-17.2, -12.1, -8.5], "CCSD(T)": [-16.5, -11.5, -8.0]}}}}, "simulated_growth": {"about": "Simulated every 25 °C. Growth is the metal's atoms a nm² in the last cycle, and counts from 0.15. It's unlimited, as in chemical vapour deposition, if it's over 30 or if a dose of the precursor by itself still deposits over a quarter as much after 200 to 1,900 s of it, on the shared steps, which lack any traps or routes that this cycle's add. That deposit may then still be changing, by tenfold or more. What one reactant deposits otherwise is named at about that share, and etching is a net loss of the metal. Such rates assume an endless supply of gas. Self-limited growth needn't be saturated, since the cycle may clear the residues that stop a reactant by itself. A window is where growth is self-limited, the metal's share of the deposit is within 9 at.% of the film's, the precursor doesn't go on depositing with its residues, and no foreign solid is named. One is named only if it's favoured at the end of every dose (in unlimited growth, of the precursor's), among the elements and the incomplete set of compounds, nearly all binary, that were calculated. The face also has to hold over one atom a nm² of each of its foreign elements, even if only in whole ligands, so a solid may be favoured within a window too. Of several, the one that gains most for each of its atoms is named, though another may be more stable. All four functionals put every checked deposition from a halide, a carbonyl or RuO4 too far uphill, by about half of its enthalpy's mean size, so a lack of growth, or etching, may be false even where they agree.", "rev-vdW-DF2": {"outcomes": {"50 to 650 °C": "no growth of NiSi"}, "°C": [100, 150, 200, 250, 300, 350, 400], "Ni in a cycle": [0, 0, 0, 0, 0, 0, 0], "Si in a cycle": [0.016, 0.01, 0, 0, 0, 0, 0], "Ni from the precursor alone": [0, 0, 0, 0, 0, 0, 0], "still_changing_in_the_last_cycle": "125 and 175 °C", "at_400_°C_where_the_cycles_give_no_growth": {"left_on_each_nm2": {"Si*": 13}, "most_limiting_step": "Ni(PF3)4* → Ni(PF3)3* + PF3*, in the dose and purge of Ni(PF3)4. Its barrier on the bare face is 0.93 eV. Made ten times faster both ways, it raises the growth a few cycles later from 0.00023 to 0.0023, the most of 15 tried that pile up no residue. Over the last 20 of 200 more cycles the mean growth is 0.0023 with that haste, and 0.00023 without."}}, "r²SCAN+rVV10": {"outcomes": {"50 to 650 °C": "no growth of NiSi"}, "°C": [100, 150, 200, 250, 300, 350, 400], "Ni in a cycle": [0, 0, 0, 0, 0, 0, 0], "Si in a cycle": [0, 0.026, 0, 0, 0, 0, 0], "Ni from the precursor alone": [0, 0, 0, 0, 0, 0, 0], "still_changing_in_the_last_cycle": "150 °C", "at_400_°C_where_the_cycles_give_no_growth": {"left_on_each_nm2": {"Si*": 13, "F*": 0.084}, "most_limiting_step": "Ni(PF3)4* → Ni(PF3)3* + PF3*, in the dose and purge of Ni(PF3)4. Its barrier on the bare face is 0.93 eV. Made ten times faster both ways, it raises the growth a few cycles later from 0.0012 to 0.012, the most of 15 tried that pile up no residue. Over the last 20 of 200 more cycles the mean growth is 0.0057 with that haste, and 0.0011 without."}}, "optB88-vdW": {"outcomes": {"50 to 650 °C": "no growth of NiSi"}, "°C": [100, 150, 200, 250, 300, 350, 400], "Ni in a cycle": [0, 0, 0, 0, 0, 0.0069, 0.01], "Si in a cycle": [0.0081, 0.0098, 0, 0.0056, 0.0091, 0.014, 0.02], "Ni from the precursor alone": [0, 0, 0, 0, 0, 0.0054, 0.008], "still_changing_in_the_last_cycle": "150 to 175 °C", "at_400_°C_where_the_cycles_give_no_growth": {"left_on_each_nm2": {"Si*": 13}, "most_limiting_step": "Ni(PF3)4* → Ni(PF3)3* + PF3*, in the dose and purge of Ni(PF3)4. Its barrier on the bare face is 0.91 eV. Made ten times faster both ways, it raises the growth a few cycles later from 0.01 to 0.1, the most of 11 tried that pile up no residue. Over the last 20 of 200 more cycles the mean growth is 0.098 with that haste, and 0.01 without."}}, "RPBE": {"outcomes": {"50 to 650 °C": "no growth of NiSi"}, "°C": [100, 150, 200, 250, 300, 350, 400], "Ni in a cycle": [0, 0, 0, 0, 0, 0, 0], "Si in a cycle": [0, 0, 0, 0, 0, 0, 0.0061], "Ni from the precursor alone": [0, 0, 0, 0, 0, 0, 0], "still_changing_in_the_last_cycle": "500 to 525 and 625 to 650 °C", "at_400_°C_where_the_cycles_give_no_growth": {"left_on_each_nm2": {"Si*": 2.6, "Ni*": 1.6}, "most_limiting_step": "None was confirmed. Making SiH3Cl* → SiH2Cl* + H* ten times faster both ways raises the growth a few cycles later from 0.0048 to 0.044, the most of 9 tried that pile up no residue, but that gain fades. Over the last 20 of 200 more cycles the mean growth is 7.6e-05 with that haste, and 0.0037 without. No other step was followed so long."}}, "rev-vdW-DF2, if every adsorbate crowds every other": {"50 to 650 °C": "no growth of NiSi"}, "rev-vdW-DF2, if a metal atom can join or leave the film with one halogen, as at a kink": {"50 to 650 °C": "no growth of NiSi"}}, "one_simulated_cycle": {"about": "Cycle 100 of rev-vdW-DF2's simulation at 400 °C, on each nm². Only the largest amounts are given.", "doses": [{"dose": "Ni(PF3)4", "gases_given_off_less_taken_up": {}, "left_after_its_purge": {"Si*": 13}, "change_in_solids": {}}, {"dose": "SiH3Cl", "gases_given_off_less_taken_up": {}, "left_after_its_purge": {"Si*": 13}, "change_in_solids": {}}]}, "simulated_window_up_to_400_°C": {"rev-vdW-DF2": "none", "r²SCAN+rVV10": "none", "optB88-vdW": "none", "RPBE": "none", "agreement": "No functional has one.", "rev-vdW-DF2, if every adsorbate crowds every other": "none", "rev-vdW-DF2, if a metal atom can join or leave the film with one halogen, as at a kink": "none"}}